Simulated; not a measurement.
{"formula": "AgCuV2O6", "space_group": "C2/c", "property": "Bader charges", "method": {"name": "r²SCAN, with Bader's analysis of the density", "program": "our DFT code", "known_error": "In our tests on over 100 crystals, our DFT code's and VASP's mean charges of an element differed by 0.01 e in the median, and by about 0.3 e at most, in perchlorates, where our DFT code's match a calculation with all the electrons."}, "notes": ["Sites are numbered by element in the order of the structure's list, and are given only where an element's atoms differ by 0.05 e or more.", "A Bader charge is not an oxidation state: in a salt it's usually smaller, and in an alloy it also counts how the atoms share the space.", "Our own script averages the atoms' charges, and gives any maximum of the density on a bond between two like atoms of a non-metal or metalloid to those atoms.", "The remaining notes are on the crystal's structure and ground state.", "r²SCAN binds monovalent Cu in oxides too weakly against divalent Cu and the metal, by about 0.1 eV for each Cu atom in our test against measurement. So it makes Cu₂O unstable against CuO and Cu, though the real one is stable.", "r²SCAN puts Cu's and Ag's filled d levels too high, so such a compound's gap is typically 0.8 to 1.5 eV too narrow, and can close."], "values": {"mean_charges_e": {"Ag": 0.8, "Cu": 0.95, "V": 2.24, "O": -1.04}, "charges_of_unlike_sites_e": {"O1": -1.01, "O2": -1.0, "O3": -1.1}, "mean_basin_volumes_Å3": {"Ag": 17.5, "Cu": 12.9, "V": 7.8, "O": 15.1}}, "structure": {"cell": {"a": 10.315, "b": 9.993, "c": 5.7, "beta": 111.83}, "sites": [["Ag", "4e", 0, 0.0902, 0.25], ["Cu", "4e", 0, 0.7768, 0.25], ["V", "8f", 0.1795, 0.4131, 0.2035], ["O", "8f", 0.1122, 0.2629, 0.0914], ["O", "8f", 0.1458, 0.0963, 0.6837], ["O", "8f", 0.1321, 0.4619, 0.4626]], "relaxed_in": "r²SCAN", "starting_structure": "a calculated one from the Alexandria database"}, "ground_state": {"method": "r²SCAN", "program": "our DFT code", "energy_above_hull_meV_per_atom": 23, "magnetic_order": "none"}, "run_times": {"this_property": ["Our DFT code, r²SCAN single point with Bader charges (20 atoms, 144 k-points): 16 s on 16 vCPUs (AMD EPYC)."]}}